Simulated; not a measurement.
{"formula": "BaSb2O6", "space_group": "P-31m", "property": "point defect", "of": {"defect": "Co on Sb's site"}, "method": {"name": "HSE06 supercell at one k-point, with the atoms held where r²SCAN left them after a search in PBEsol, and corrected for its size", "program": "VASP 6.6.1, with our DFT code for the band gap and the permittivities, and pydefect 0.10.1 for the correction", "known_error": "Twelve levels of V to Ni in five semiconductors, none an oxide or halide, lay 0.2 eV too near the valence band on average and up to 0.75."}, "notes": ["Charges from +2 to −4 were calculated, in a supercell of 72 atoms whose images lie 10.6 Å apart. There, at one mean-value k-point, away from Γ, VASP relaxed 29 defect structures with PBEsol, and then, with r²SCAN, the best at each charge that the defect held. A relaxation stops, often at its first step in the second functional, once it is predicted to gain under 4 meV more in the first or 8 meV in the second, and that gain is counted. One that runs out of steps may have up to 50 meV left. The size correction (after Kumagai and Oba) uses a static permittivity of 7.7 to 10.1 by axis.", "VASP then ran HSE06 on six of the defect's structures and on the perfect cell, with the atoms held. Those are the states that were stable in r²SCAN or might become so, with any other spin that lay lowest in PBEsol but that neither of the two could hold, and the hybrid hasn't tested any other charge. The valence-band top is the perfect cell's highest level, moved by r²SCAN's step from its k-point to the true top, and the gap of 4.8 eV is HSE06's by our DFT code. These values leave out spin–orbit coupling, which hardly changes the ground state's gap.", "The remaining notes are on the crystal's structure and ground state.", "The gap in r²SCAN is typically 20 to 30% too narrow, by our tests."], "caution": "Some of these results are doubtful; see the notes after them.", "structure": {"cell": {"a": 5.323, "c": 5.808}, "sites": [["Ba", "1a", 0, 0, 0], ["Sb", "2d", "1/3", "2/3", 0.5], ["O", "6k", 0.3851, 0, 0.6928]], "relaxed_in": "r²SCAN", "starting_structure": "a measured one from the Crystallography Open Database"}, "values": {"stable_charges": null, "transition_levels": null}, "ground_state": {"method": "r²SCAN", "program": "our DFT code", "energy_above_hull_meV_per_atom": 0, "magnetic_order": "none"}, "notes_on_the_results": {"notes": ["Its levels in HSE06 aren't settled, since not every run finished soundly.", "Counting from the valence-band top, the study from r²SCAN's energies, in the same gap, has (+1/0) at 1.12 eV; (0/−1) at 2.37 eV; (−1/−2) at 3.80 eV.", "These further numbers aren't settled. A state at a charge of +2 isn't counted, since some of the charge is in a band. If it is counted, then by HSE06's own states, at +2, +1, 0, −1 and −2, (+2/+1) lies 0.10 eV above the valence-band top, (+1/0) lies 0.42 eV above the valence-band top, (0/−1) lies 1.80 eV above the valence-band top and (−1/−2) lies 1.49 eV below the conduction-band bottom. The energy of so spread a hole depends on the cell. At its one k-point, the perfect crystal's highest filled level lies 0.05 eV below the valence-band top, and the hole gains up to 0.11 eV by exchange with itself.", "The remaining notes are on the crystal's structure and ground state.", "Learned potentials relaxed some other structures of this formula and put them higher, and DFT didn't calculate them, so one may still be lower."]}, "run_times": {"this_property": ["Our DFT code, r²SCAN single point (9 atoms, 81 k-points): 6 s on 4 vCPUs (AMD EPYC).", "Our DFT code, HSE06 single point with band energies (9 atoms, 4×4×4 k-mesh, bands at 2 k-points): 26 s on 16 vCPUs (AMD EPYC).", "Our DFT code, r²SCAN single point with band energies (9 atoms, 180 k-points, bands at 4 k-points): 10 s on 4 vCPUs (AMD EPYC).", "Our DFT code, r²SCAN DFPT Γ-point phonons, permittivity and Born charges with their ground state (9 atoms, 81 k-points, further k-points of its own for the field's response): 18 s on 16 vCPUs (AMD EPYC).", "pydefect, finite-size charge corrections, 35 runs: 2 to 4 s each on 4 vCPUs (AMD EPYC), summing to 1.7 min.", "Its runs, timed or not, include those on the perfect crystal, and the semilocal search for the defect's structures."]}}